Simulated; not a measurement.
{"formula": "CuSbSe2", "space_group": "Pnma", "property": "point defect", "of": {"defect": "interstitial Se"}, "method": {"name": "r²SCAN+rVV10 supercell at one k-point, searched from several starting structures in PBEsol, corrected for its size, and set against HSE06's band edges", "program": "VASP 6.6.1, with our DFT code for the band edges and the permittivity, and pydefect 0.10.1 for the correction", "known_error": "This sort of defect wasn't checked systematically, but donors' levels deeper than 0.1 eV were 0.4 eV from measured ones on average, and anion vacancies' 0.6 eV; formation energies were 0.5 eV off for Schottky and Frenkel pairs, nearly all in halides, and a like calculation of neutral oxygen vacancies was 0.8 eV off."}, "notes": ["Charges from +2 to −2 were calculated, in a supercell of 64 atoms whose images lie 10.2 Å apart. There, at one mean-value k-point, away from Γ, VASP relaxed 16 defect structures with PBEsol, and then, with r²SCAN+rVV10, the best at each charge that the defect held. A relaxation stops, often at its first step in the second functional, once it is predicted to gain under 4 meV more in the first or 8 meV in the second, and that gain is counted. One that runs out of steps may have up to 50 meV left. The size correction (after Kumagai and Oba) uses a static permittivity of 16 to 55 by axis.", "The remaining notes are on the crystal's structure and ground state.", "r²SCAN+rVV10 puts Cu's and Ag's filled d levels too high, so such a compound's gap is typically 0.6 to 1.1 eV too narrow, and can close."], "caution": "Some of these results are doubtful; see the notes after them.", "structure": {"cell": {"a": 6.347, "b": 3.969, "c": 14.923}, "sites": [["Cu", "4c", 0.2462, 0.25, 0.1716], ["Sb", "4c", 0.2749, 0.25, 0.9404], ["Se", "4c", 0.1213, 0.25, 0.3236], ["Se", "4c", 0.3756, 0.25, 0.5972]], "relaxed_in": "r²SCAN+rVV10", "starting_structure": "a calculated one from the Materials Project"}, "values": {"host_band_gap_eV": 1.21, "stable_charges": [1, 0, -2], "transition_levels": [{"charges": "+1/0", "above_valence_band_eV": 0.39, "below_conduction_band_eV": 0.82}, {"charges": "0/-2", "above_valence_band_eV": 0.96, "below_conduction_band_eV": 0.25}], "formation_energy_with_fermi_level_at_valence_band_top_eV": {"+2": 1.59, "+1": 1.36, "0": 1.75, "-1": 3.32, "-2": 3.66}, "formation_energy_with_fermi_level_in_mid_gap_eV": 1.75, "growth_for_these_energies": {"favours_the_defect": "most", "chemical_potentials_from_elements_at_0_K_eV": {"Se": -0.25}, "in_equilibrium_with": ["solid Cu₃Se₂ from the Materials Project", "solid Sb₂Se₃ from the Materials Project"]}, "opposite_growth": {"chemical_potentials_from_elements_at_0_K_eV": {"Se": -0.49}, "in_equilibrium_with": ["elemental Cu", "elemental Sb"], "adds_to_formation_energy_eV": 0.24}, "unpaired_electrons": {"+1": 1, "0": 0, "-2": 0}, "capture_of_a_carrier": {"charge_before": 1, "captures": "electron", "zero_phonon_line_eV": 0.82, "relaxation_energy_eV": 0.12, "mean_phonon_energy_meV": 20, "huang_rhys_factor": 6.3, "classical_barrier_to_nonradiative_capture_eV": 0.99, "emission_peak_if_radiative_eV": 0.7, "emission_width_at_300_K_eV": 0.19}}, "ground_state": {"method": "r²SCAN+rVV10", "program": "our DFT code", "energy_above_hull_meV_per_atom": 0, "magnetic_order": "none"}, "notes_on_the_results": {"notes": ["Aligned by the mean electrostatic potential, HSE06's valence-band top lies 0.41 eV below r²SCAN+rVV10's, and its conduction-band bottom 0.09 eV above r²SCAN+rVV10's, whose gap is 0.70 eV with the supercell's settings. These values leave out spin–orbit coupling, which narrows the ground state's gap by 0.04 eV. Unless it is said below, a deep level stays put while those edges move, so its depth changes by that edge's shift.", "The level (0/−2) takes more than one electron at once (negative U), and there the charge −1 lies 0.61 eV higher.", "At a charge of −2, it has 2 Cu at 2.37 Å and 1 Sb at 2.56 Å. At a charge of 0, it has 1 Se at 2.39 Å, 2 Cu at 2.50 to 2.79 Å and 1 Sb at 2.65 Å, and one Se atom has moved 1.3 Å away from it. At a charge of +1, with one unpaired electron and 54% of the atoms' spin on one Cu and two Se, it has 1 Se at 2.37 Å, 2 Cu at 2.48 to 2.66 Å and 1 Sb at 2.72 Å, and one Se atom has moved 1.3 Å away from it.", "At a charge of +2 it or the atoms near it can rearrange, but the best such structure that was found misses being stable by 0.23 eV where it comes nearest: it has 2 Cu at 2.41 Å and 3 Se at 2.48 to 2.69 Å.", "From its element at 0 K, whatever else that would form, it costs 0.25 eV less.", "At a charge of +1 the defect can capture an electron from the conduction-band bottom, which frees 0.82 eV. The atoms then move, by 2.8 amu^½ Å in mass-weighted distance, and give 0.12 eV to phonons, so the emission peaks at 0.70 eV. Of that relaxation, 0.04 eV is the correction for the cell's size, mostly for the ions' polarisation beyond it. The motion and its forces are only those within the cell. By the forces that set off that motion, the phonons' mean energy is 20 meV, and so the Huang–Rhys factor is 6.3. That makes the band 0.12 eV wide at half its height in the cold, and 0.19 eV at 300 K. The two states' parabolas cross 0.99 eV up, which is the classical barrier to capture without light. Any error in HSE06's gap passes into these energies. Stiff modes rule the phonons' mean energy, so the Huang–Rhys factor is a lower bound. In our tests in GaN, this method's emission peaks were 0.15 to 0.9 eV too low.", "That near the conduction-band bottom, and at so high a charge, (0/−2) may not lie in the gap at all, given the error of the correction for the cell's size.", "The level (+1/0) lies inside r²SCAN's own valence band, and would leave the gap if it moved with that edge to HSE06's. Each charge's spin was chosen at a k-point that splits degenerate levels, and in PBEsol unless another came close there, so a higher one may be the true one. Only its likeliest places were calculated, so a lower one may have been missed. Only the nearest neighbours are listed, so longer bonds may be left out."]}, "run_times": {"this_property": ["Our DFT code, r²SCAN single point, 2 runs (16 atoms): 11 s (24 k-points) and 31 s (112 k-points) on 4 vCPUs (AMD EPYC).", "Our DFT code, r²SCAN single point with band energies, 3 runs (16 atoms, 72 k-points): from 9 s (bands at 32 k-points) to 17 s (bands at 95 k-points) on 16 vCPUs (AMD EPYC), summing to 36 s.", "Our DFT code, r²SCAN single point with band energies, 2 runs (16 atoms): 22 s (72 k-points, bands at 6 k-points) and 24 s (64 k-points, bands at 4 k-points) on 4 vCPUs (AMD EPYC).", "Our DFT code, HSE06 single point with band energies (16 atoms, 64 k-points, bands at 3 k-points): 3.3 min on 32 vCPUs (AMD EPYC).", "Our DFT code, HSE06 single point (16 atoms, 64 k-points): 2.2 min on 32 vCPUs (AMD EPYC).", "Our DFT code, r²SCAN DFPT Γ-point phonons, permittivity and Born charges with their ground state (16 atoms, 72 k-points, 200-point k-mesh for the density and further k-points of its own for the field's response): 6.0 min on 16 vCPUs (AMD EPYC).", "pydefect, finite-size charge corrections, 16 runs: 2 to 5 s each on 4 vCPUs (AMD EPYC), summing to 44 s.", "Its runs, timed or not, include those on the perfect crystal, and any on an element, but not those behind its hull of competing phases."]}}